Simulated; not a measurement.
{"formula": "NpTe3", "space_group": "Cmcm", "property": "surface energy and work function", "of": {"face": "(0 1 0)", "termination": "2 Te, with Np at 2.52 Å beneath it as cut"}, "method": {"name": "r²SCAN+rVV10 on a slab", "program": "dft"}, "notes": ["The cut breaks no bond between nearest neighbours.", "The slab is bare and stoichiometric. A learned potential (PET-OMat) chose its cut and starting positions, from which r²SCAN+rVV10 relaxed it.", "The values leave out spin–orbit coupling.", "The remaining notes are on the crystal's structure and ground state.", "A partly filled 5f shell has several states in r²SCAN, and a calculation can end in one that is up to 0.1 eV per atom above the lowest, with another gap and another ranking of the magnetic orders. In our tests, r²SCAN's volumes for metals with moments on uranium, plutonium or americium ran from 6% too small to 15% too large.", "The ground state's moments on neptunium are the spins alone, without the orbital moments that spin–orbit coupling brings. The real moments on neptunium, and their order, may be quite different, and in many such metals they vanish.", "DFT can miss strong correlation in the 5f bands of neptunium, so the real states at the Fermi level may be quite different.", "r²SCAN+rVV10 can give a metal moments that are too large, or that the real one lacks, and can choose the wrong order."], "caution": "Some of these results are doubtful; see the notes after them.", "structure": {"cell": {"a": 4.352, "b": 25.942, "c": 4.372}, "sites": [["Np", "4c", 0, 0.1695, 0.25], ["Te", "4c", 0, 0.2956, 0.25], ["Te", "4c", 0, 0.5718, 0.25], ["Te", "4c", 0, 0.9271, 0.25]], "relaxed_in": "r²SCAN+rVV10", "starting_structure": "a calculated one from the Materials Project", "slab": {"atoms": 16, "thickness_A": 13.0, "surface_cell": {"a": 6.17, "b": 6.17, "gamma": 90.3}}}, "values": {"surface_energy_J_per_m2": null, "work_function_eV": null}, "ground_state": {"method": "r²SCAN+rVV10", "program": "dft", "energy_above_hull_meV_per_atom": 0, "magnetic_order": "antiferromagnetic", "kind_of_order_is_decided_in_this_method": false}, "notes_on_the_results": {"notes": ["The slab, or the cell that it's set against, may not have kept the crystal's state of spins and orbitals. So its figures are unreliable, and none is given as a value.", "The remaining notes are on the crystal's structure and ground state.", "Spin–orbit coupling takes the ground state's density of states at the Fermi level from 0.28 to 0.36 per eV per atom.", "Its orders lie further apart than couplings of spins could put them, mostly by their fillings of the 5f orbitals, so the order is in doubt."], "on_the_method": {"known_error": "None applies, since it gives no value."}}, "run_times": {"this_property": ["The learned potential PET-OMat, first guess at the structure, which DFT may not use (16 atoms): 9 s on 4 vCPUs (Intel Xeon).", "The learned potential PET-OMat, screening and relaxations of candidate slabs (at most 96 atoms, 13 faces): 3.7 min on 16 vCPUs (AMD EPYC).", "r²SCAN+rVV10 relaxation in a fixed cell (16 atoms, 36 k-points, spin-polarised, cell with vacuum, 4 steps): 4.0 min on 16 vCPUs (Intel Xeon 6975P-C).", "r²SCAN+rVV10 single point (16 atoms, 81 k-points, spin-polarised, cell with vacuum): 3.0 min on 16 vCPUs (AMD EPYC).", "r²SCAN+rVV10 single point (16 atoms, 405 k-points, spin-polarised): 30 min on 32 vCPUs (Intel Xeon).", "r²SCAN+rVV10 single point, with its SCF unconverged (16 atoms, 405 k-points, spin-polarised): 33 min on 16 vCPUs (Intel Xeon Platinum 8259CL).", "Together these used 28 vCPU-hours."]}}